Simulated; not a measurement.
{"step": "MoOCl4* → MoCl4* + O*", "face": "Mo(110)", "about": "Part of a network of reactions for the thermal atomic layer deposition of Mo on itself. The slab was cut from the crystal at rev-vdW-DF2's lattice (a = 3.149 Å), and is 6.7 Å thick, with its lowest 50% of atoms held. In rev-vdW-DF2's tests of this slab with Cl, CO and an adatom, a finer k-mesh than the energies' moved an energy of adsorption by up to 0.03 eV (1.5%), a wider cell (where the site was the same) by 0.02 eV (0.8%), and more held layers by 0.02 eV (0.9%), where the percentages are of those energies' mean size. ", "method": "Plane-wave PAW DFT in our DFT code. rev-vdW-DF2 made the structures and vibrations, from starts that learned potentials proposed, and r²SCAN+rVV10, optB88-vdW and RPBE are single points on those structures. optB88-vdW is close kin to rev-vdW-DF2, so their agreement shows little, and RPBE has no dispersion, so it binds large fragments too weakly. A star marks what is adsorbed. Each fragment is alone in its cell on a clean face, where a film that grows is crowded and rough. Energies are electronic, with no zero-point energy unless they say so. The slab is Mo64, with its lowest 32 atoms held, in a cell of 1.12 nm² by 25 Å, with a dipole correction. Its k-mesh is 2×2 shifted for structures and 3×3 for energies, which are extrapolated from a Gaussian smearing of 0.2 eV. Each energy had a search for lower electronic states. rev-vdW-DF2's also tested for a magnet, and the other methods have spin only where it found one. Wavenumbers are with the slab held still, so by the reduced mass the stretch of a bond to one of its atoms is too low, by up to about half where that atom is much the lighter. Reactants and products are each at their lowest found, and apart, from runs that aren't among those timed here. For a metal complex that any cycle doses, a whole silane, H2, O2, O3 and N2O, that is only among the forms in which it lands from the gas. Free molecules and solids were relaxed in rev-vdW-DF2 too, in cells and meshes of their own, and each method has one cutoff for them and the slab. Atoms count as bonded within 1.22 times the sum of their covalent radii plus 0.1 Å, and hollows of different stacking aren't told apart.", "search": "The learned potential PET-MAD began 36 scans and 80 guesses with the bonds half made, and refined the lowest, which it also tried at 24 other places. Another learned potential climbed from 32 copies of the lowest tops. DFT tried 1 of the lowest paths, and a lower one may exist. Moves between sites and conformers are taken to be faster than the step. One calculator jumped between all these structures, which is the likely cause of any warning on its trajectory's energy.", "known_errors": ["Against 15 barriers of small molecules on Ru, Rh, Ir and NiAl, derived from measurements (three are those of functionals that match molecular beams, one of them RPBE), the mean absolute error was 0.41 eV (46% of the mean size) in rev-vdW-DF2, 0.50 (55%) in r²SCAN+rVV10, 0.35 (39%) in optB88-vdW and 0.16 (18%) in RPBE. On average rev-vdW-DF2 put the 7 from the gas 0.56 eV (77%) too low, the 5 splittings on the surface 0.29 eV (31%) too low and the 3 recombinations 0.28 eV (22%) too high. In rev-vdW-DF2, 29 differences between them of over 0.2 eV (0.87 on average) were 58% off, and 86% had the right sign. So rev-vdW-DF2 missed our pass mark (0.2 eV and 25%, with differences under 50% off and 85% right in sign). RPBE met it. Trends between faces are barely tested. No measured case had a halogen, a precursor or a large ligand, or was on Mo or a silicide.", "In all 26 whole reactions that were checked against tabulated enthalpies (of metal halides, carbonyls and RuO₄), all four methods put the way from the gaseous precursor to the film too far uphill, by a mean 1.6 to 1.9 eV a molecule (47% to 57% of the mean size). Their spread doesn't show this error, and how it's shared among the steps is unknown.", "A random 162 steps were searched again on PET-MAD alone, about three times as hard and from another seed. In rev-vdW-DF2 its top was over 0.1 eV lower (about 14% of a typical barrier) in 24, and that much higher in 11. Only 10 of the lower ones were converged saddles that lead to the products, and those were at most 0.5 eV lower.", "As a test of the program alone, VASP made r²SCAN+rVV10 single points on the same structures for 1099 steps of smaller fragments without spin. Its barriers differed from our DFT code's by a mean 0.004 eV (0.6% of their mean size), and by at most 0.03."], "outcome": "The top is a saddle that was converged on DFT's forces, with a negative curvature along its mode. DFT relaxations from its two sides gave the structures before and after it. Those could stop at 0.05 eV/Å, so either may be a shelf and no true minimum.", "top_above_the_reactants_eV": {"rev-vdW-DF2": 0.16, "r²SCAN+rVV10": 0.18, "optB88-vdW": 0.12, "RPBE": 0.12, "range": "0.06 eV, 41% of their mean size (0.06 eV without RPBE)"}, "top_above_the_free_molecule_eV": {"rev-vdW-DF2": -5.92, "r²SCAN+rVV10": -6.61, "optB88-vdW": -5.86, "RPBE": -3.76, "range": "2.85 eV, 51% of their mean size (0.75 eV without RPBE)", "signs": "agree"}, "reaction_energy_eV": {"rev-vdW-DF2": -1.16, "r²SCAN+rVV10": -1.18, "optB88-vdW": -1.22, "RPBE": -1.12, "range": "0.10 eV, 9% of their mean size (0.06 eV without RPBE)", "signs": "agree"}, "rates": {"about": "By transition-state theory, at kT/h over the highest in free energy of the top and the two sides, with no tunnelling, diffusion or count of equivalent paths. Where two fragments meet, a constant is per site, and is to be multiplied by both coverages. The adsorbate's atoms vibrate harmonically on a rigid slab, with imaginary modes and those under 50 cm⁻¹ raised to that, which understates the entropy of what is loosely bound.", "°C": [200, 300, 400], "forward": {"rev-vdW-DF2_zero_point_change_to_the_top_eV": -0.01, "rev-vdW-DF2_prefactor_over_the_top_at_300_°C_per_s": "2.1e+12", "log10_rate_constant_per_s": {"rev-vdW-DF2": [10.7, 11.0, 11.2], "r²SCAN+rVV10": [10.4, 10.8, 11.0], "optB88-vdW": [11.1, 11.4, 11.5], "RPBE": [11.1, 11.3, 11.5], "range": [0.7, 0.6, 0.5], "range_without_RPBE": [0.7, 0.6, 0.5]}}, "backward": {"rev-vdW-DF2_zero_point_change_to_the_top_eV": -0.01, "rev-vdW-DF2_prefactor_over_the_top_at_300_°C_per_s": "3.5e+12", "log10_rate_constant_per_s": {"rev-vdW-DF2": [-1.4, 1.0, 2.8], "r²SCAN+rVV10": [-1.9, 0.7, 2.4], "optB88-vdW": [-1.6, 0.9, 2.6], "RPBE": [-0.6, 1.7, 3.3], "range": [1.3, 1.0, 0.9], "range_without_RPBE": [0.5, 0.3, 0.4]}}, "from_the_gas": {"about": "Of an ideal gas that is trapped at every collision, and then either leaves or takes this step, on 15 sites a nm².", "collisions_per_site_and_s_at_10_Pa": [5100.0, 4600.0, 4300.0], "log10_chance_per_collision": {"rev-vdW-DF2": [0.0, 0.0, 0.0], "r²SCAN+rVV10": [0.0, 0.0, 0.0], "optB88-vdW": [0.0, 0.0, 0.0], "RPBE": [0.0, 0.0, 0.0], "range": [0.0, 0.0, 0.0], "range_without_RPBE": [0.0, 0.0, 0.0]}}}, "in_rev-vdW-DF2": {"apart": {"MoOCl4*": "Mo to 4 Mo; Cl to 3 Mo (×2); Cl to 2 Mo; O to 3 Mo", "MoCl4*": "Mo to 4 Mo; Cl to 1 Mo (×2); Cl to 3 Mo (×2)", "O*": "O to 3 Mo"}, "along_the_path": {"before": {"eV_against_the_top_on_the_structures_mesh": -0.01, "parting_Mo1–O6_Å": 2.32, "bonded": "Mo to 3 Mo; Cl to 2 Mo (×2); Cl to 3 Mo; O to 3 Mo"}, "top": {"eV_against_the_top_on_the_structures_mesh": 0.0, "parting_Mo1–O6_Å": 2.56, "bonded": "Mo to 3 Mo; Cl to 2 Mo (×2); Cl to 3 Mo; O to 3 Mo"}, "after": {"eV_against_the_top_on_the_structures_mesh": -1.65, "parting_Mo1–O6_Å": 4.13, "bonded": "Mo to 4 Mo; Cl to 3 Mo (×3); Cl to 1 Mo; O to 3 Mo"}}, "at_the_top": {"bonds_to_the_slab_Å": {"Mo1–Mo(s)": [2.54, 2.56, 2.75], "Cl2–Mo(s)": [2.51, 2.65], "Cl3–Mo(s)": [2.53, 2.57, 2.65], "Cl5–Mo(s)": [2.55, 2.56], "O6–Mo(s)": [2.05, 2.09, 2.1]}, "own_bonds_Å": {"Mo1–Cl2": 2.47, "Mo1–Cl3": 2.88, "Mo1–Cl4": 2.33, "Mo1–Cl5": 2.62}, "bader_charge_e": -2.34, "bader_charges_e": {"Mo1": 0.96, "Cl2": -0.56, "Cl3": -0.57, "Cl4": -0.54, "Cl5": -0.55, "O6": -1.08}, "work_function_eV": {"clean": 4.84, "with_it": 5.33}, "d_band_centre_of_the_bonded_atoms_when_clean_eV": -0.21, "largest_move_of_a_slab_atom_Å": 0.18, "wavenumbers_cm-1": "36 46 69 87 101 115 139 147 167 182 215 220 228 249 313 357 369 467", "structure_Å": "Mo1 0.00 0.00 2.04; Cl2 2.43 -0.32 2.29; Cl3 -1.51 -2.46 2.02; Cl4 -0.82 0.17 4.21; Cl5 0.95 2.43 2.24; O6 -2.43 0.27 1.30; Mo(s) -0.06 -1.54 0.00; Mo(s) -1.03 1.17 0.03; Mo(s) 1.70 1.12 0.18; Mo(s) 2.69 -1.49 0.08; Mo(s) -2.87 -1.42 0.16; Mo(s) -1.88 -4.02 0.01; Mo(s) 0.75 3.69 0.03; Mo(s) -3.78 1.19 0.05"}}, "notes": ["Past the top further bonds part, to give MoCl2* + 2 Cl* + O*, so the path doesn't end at the equation's products, and any backward rate follows only from detailed balance."], "doubts": ["Some of these results are doubtful; see the notes after them."], "notes_on_the_results": {"doubts": ["On a rigid slab the saddle has no imaginary mode, so its lowest one is left out of the rates.", "On PET-MAD the molecule broke as it landed in 63 of 64 tries, so it probably also has a faster way to split than this one."]}, "run_times": ["a search for a fragment's poses with the learned potential PET-MAD (70 atoms): 375 s on 16 vCPUs (AMD EPYC).", "a search for a step's saddles with the learned potential PET-MAD (70 atoms): 1,803 s on 16 vCPUs (AMD EPYC).", "rev-vdW-DF2 search for a saddle and its ends in our DFT code, with the learned potential PET-MAD choosing the steps (70 atoms): 438 s on 16 vCPUs (AMD EPYC).", "rev-vdW-DF2 relaxation of a slab in our DFT code (64 atoms): 29 s on 16 vCPUs (AMD EPYC).", "rev-vdW-DF2 single point on a slab in our DFT code, with a search for lower electronic states, 3 runs (64 to 70 atoms): 20 to 281 s each on 16 vCPUs (AMD EPYC).", "r²SCAN+rVV10 single point on a slab in our DFT code, with a search for lower electronic states, 2 runs (64 to 70 atoms): 107 to 166 s each on 16 vCPUs (AMD EPYC).", "optB88-vdW single point on a slab in our DFT code, with a search for lower electronic states, 2 runs (64 to 70 atoms): 41 to 45 s each on 16 vCPUs (AMD EPYC).", "RPBE single point on a slab in our DFT code, with a search for lower electronic states, 2 runs (64 to 70 atoms): 34 to 45 s each on 16 vCPUs (AMD EPYC).", "searches for saddles and their ends with a learned potential, and not DFT (70 atoms): 12 s on one shared H100.", "rev-vdW-DF2 force constants of an adsorbate by finite differences in our DFT code (70 atoms): 401 s on 16 vCPUs (AMD EPYC)."]}